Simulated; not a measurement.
{"material": "CoAl on BP(110)", "family": "semiconductors under one contact", "design": {"semiconductor": "BP", "face": "(110)", "contact": "CoAl"}, "name": "CoAl on BP(110)", "semiconductor": "BP", "semiconductor_face": "(110)", "contact": "CoAl", "contact_structure": "CsCl type", "contact_space_group": "Pm-3m", "spin": "none, so any magnetic order is left out", "terminating_element": null, "segregated_element": null, "method": "Periodic cells of alternating semiconductor and contact, each with two interfaces and its own orientation of the contact, which takes the strain. The learned potential PET-MAD chose each cell's endings and arrangement. Our DFT code then relaxed all but the semiconductor's middle in r²SCAN (PAW, 480 eV). A barrier joins r²SCAN's Fermi level to the bulk's HSE06 band edges through the electrostatic potential in that middle, with spin–orbit coupling in the valence edge. It and the interface energy are means of the cell's two interfaces. The interface energy is against the bulk semiconductor and the strained contact, whose strain energy is the learned potential's, at the chemical potentials given, which are in the middle of any range that is left free, and against the pure element for any added atoms. That with no reservoir has each cell at the potentials that favour it least, of those that the two crystals allow. A relaxation has settled once its forces are under 0.12 eV/Å and the next step promises under 0.03 eV, or once they are under 0.35 eV/Å and two steps have gained under 0.03 eV.", "check_against_measurements": {"summary": "The calculated electron barriers were compared with 84 published values, for cleanly laid metals and a few silicides on 16 semiconductors, and their difference between two semiconductors under one contact was 0.42 eV off (root mean square), or 0.38 eV without two partly finished cases. Diamond, SiC, GaN and ZnO were then set aside, as their barriers had been 0.6 to 1.2 eV off in separate checks of changing the contact, and on the other eleven it was 0.30 eV off, against 0.58 eV for predicting none, with barriers that were 0.16 eV too low on average, and nearly 0.4 eV on ZnS, ZnTe and CdTe. The difference between two contacts on one III–V crystal was worse than predicting none, and so was that between two nitrides or other such compounds on Si or Ge. On Ge, counting a later comparison, six of the seven contacts that were calculated under 0.35 eV measure 0.49 to 0.60. The ordered alloys, InAs, GaSb, AlSb, AlP, BP, BAs, BeTe, CdSe, the polar faces of CdS, compound contacts on any of these but Si and Ge, hole barriers, interface energies and the effect of changing the face are unchecked.", "properties": {"electron barrier": {"bar": "missed, with an error in a change of 0.42 eV, against a bar of 0.40 and 1.50 for predicting no change, once two partly finished cases are counted", "least_change_taken_as_resolved": "0.45 eV"}}, "failed": {"a barrier's change between two contacts on one III–V crystal": "an error in a change of 0.22 eV, against a bar of 0.40 and 0.17 for predicting no change", "a barrier's change between two nitrides or other such compounds on Si or Ge": "an error in a change of 0.36 eV, against a bar of 0.40 and 0.26 for predicting no change"}}, "notes": ["with one cell, the barrier is that of the arrangement found, and another search could give a different one", "every interface is clean and at 0 K; the search lets the outer 3 to 4 Å of each crystal mix, which for a reactive metal can take up most or all of the contact, as that may be only 11 Å thick", "the search is short and can miss the lowest arrangement, and the barriers have no image lowering or band bending", "the k-mesh is shifted to leave out the zone's centre, so states at a band's very edge aren't sampled; a negative barrier means that the Fermi level lies in the band, and its size is rough", "VASP supplied the band edges' small steps from the k-mesh to the true extrema, and the spin–orbit shift"], "caution": "Some of these results are doubtful; see the notes after them.", "electron_barrier_eV": 1.39, "hole_barrier_eV": 0.56, "hse06_band_gap_eV": 1.95, "interface_energy_J_per_m2": 2.13, "interface_energy_with_no_reservoir_J_per_m2": 2.69, "values_are": "means over the cells", "cells_without_a_result": 0, "barrier_standard_error_eV": 0.14, "barrier_standard_error_is": "from the 0.14 eV by which such a contact's cells usually scatter", "chemical_potentials_against_the_elements_eV": {"B": -0.48, "P": -0.48, "Co": -0.54, "Al": -0.54}, "cells": [{"contact_face": "(110)", "contact_strains_percent": [-1.7, -1.7], "area_angstrom2": 43.6, "formula": "Al28B32Co30P36", "electron_barrier_eV": 1.39, "hole_barrier_eV": 0.56, "interface_energy_J_per_m2": 2.13, "k_mesh": [6, 4, 1], "largest_force_eV_per_angstrom": 0.088, "relaxation_settled": true, "thickest_mixed_layer_angstrom": 0.1, "contact_atoms": 58, "contact_atoms_over_3.6_angstrom_from_the_semiconductors": 40, "structure_from_the_learned_potential": {"lattice_angstrom": [[3.205, 4.532, 0.0], [-6.409, 4.532, 0.0], [1.585, 2.264, 33.584]], "species": ["Al", "Al", "Al", "Al", "Co", "Co", "Co", "Co", "Co", "Co", "Al", "Al", "Co", "Co", "Al", "Al", "P", "B", "P", "P", "Co", "P", "P", "B", "B", "B", "P", "B", "P", "B", "P", "B", "P", "B", "P", "B", "P", "B", "P", "B", "P", "B", "P", "B", "P", "B", "P", "B", "P", "B", "P", "B", "P", "B", "P", "B", "P", "B", "P", "B", "P", "B", "P", "B", "P", "B", "P", "B", "P", "B", "P", "B", "P", "B", "P", "P", "B", "B", "B", "P", "P", "Co", "P", "P", "B", "P", "Al", "Al", "Co", "Co", "Al", "Al", "Co", "Co", "Co", "Co", "Co", "Co", "Al", "Al", "Al", "Al", "Al", "Al", "Al", "Al", "Co", "Co", "Co", "Co", "Al", "Al", "Al", "Al", "Co", "Co", "Co", "Co", "Al", "Al", "Al", "Al", "Co", "Co", "Co", "Co"], "cartesian_positions_angstrom": [[-3.069, 5.284, -12.808], [-1.467, 7.549, -12.789], [0.141, 3.012, -12.769], [1.749, 5.282, -12.756], [-2.262, 3.015, -12.805], [-0.655, 5.284, -12.797], [-3.865, 7.552, -12.775], [-5.474, 5.274, -12.759], [-3.844, 4.144, -10.843], [-2.274, 6.443, -10.812], [-1.492, 4.203, -10.797], [0.158, 6.377, -10.765], [0.914, 4.103, -10.748], [-0.697, 1.916, -10.744], [-4.675, 6.343, -10.741], [-3.088, 8.731, -10.627], [0.119, 3.38, -8.864], [-1.599, 2.312, -8.843], [-1.932, 6.917, -8.767], [-3.244, 3.542, -8.79], [-4.044, 7.454, -8.757], [-4.76, 5.76, -7.312], [-1.589, 1.129, -7.287], [0.006, 0.022, -7.281], [0.022, 4.528, -7.217], [-3.227, 4.558, -7.139], [-1.601, 5.578, -7.095], [-1.611, 6.807, -5.581], [-3.21, 3.381, -5.595], [1.607, 2.264, -5.623], [-3.204, 7.963, -5.649], [-1.598, 2.253, -5.63], [0.008, 3.39, -5.615], [-3.205, 4.532, -4.006], [-1.602, 5.665, -4.006], [0.0, 0.0, -4.006], [-4.807, 5.665, -4.006], [0.0, 4.532, -4.006], [-1.602, 1.133, -4.006], [-1.602, 6.798, -2.403], [-3.205, 3.399, -2.403], [1.602, 2.266, -2.403], [-3.205, 7.931, -2.403], [-1.602, 2.266, -2.403], [0.0, 3.399, -2.403], [-3.205, 4.532, -0.801], [-1.602, 5.665, -0.801], [0.0, 0.0, -0.801], [-4.807, 5.665, -0.801], [0.0, 4.532, -0.801], [-1.602, 1.133, -0.801], [-1.602, 6.798, 0.801], [-3.205, 3.399, 0.801], [1.602, 2.266, 0.801], [-3.205, 7.931, 0.801], [-1.602, 2.266, 0.801], [0.0, 3.399, 0.801], [-3.205, 4.532, 2.403], [-1.602, 5.665, 2.403], [0.0, 0.0, 2.403], [-4.807, 5.665, 2.403], [0.0, 4.532, 2.403], [-1.602, 1.133, 2.403], [-1.602, 6.798, 4.006], [-3.205, 3.399, 4.006], [1.602, 2.266, 4.006], [-3.205, 7.931, 4.006], [-1.602, 2.266, 4.006], [0.0, 3.399, 4.006], [-3.218, 4.539, 5.582], [-1.612, 5.645, 5.594], [-0.001, -0.005, 5.623], [-4.813, 5.694, 5.648], [-0.0, 4.517, 5.63], [-1.599, 1.122, 5.615], [-3.212, 3.307, 7.095], [-1.634, 6.82, 7.138], [-1.589, 2.259, 7.218], [1.597, 2.284, 7.28], [0.003, 3.393, 7.286], [-3.167, 8.021, 7.312], [-5.656, 5.186, 8.76], [-1.653, 5.803, 8.79], [-3.545, 4.645, 8.768], [-0.008, 4.576, 8.843], [-1.493, 1.109, 8.866], [-4.706, 6.464, 10.63], [-3.088, 8.609, 10.743], [0.89, 4.183, 10.739], [-0.702, 1.837, 10.748], [-1.46, 4.111, 10.766], [0.095, 6.469, 10.796], [-3.894, 4.178, 10.811], [-2.257, 6.409, 10.841], [-3.888, 7.54, 12.762], [-5.484, 5.286, 12.777], [-2.274, 3.017, 12.796], [-0.676, 5.281, 12.804], [0.132, 3.017, 12.756], [1.726, 5.277, 12.768], [-3.085, 5.283, 12.789], [-1.483, 7.55, 12.807], [-1.474, 4.148, 14.79], [-4.687, 6.414, 14.78], [0.126, 6.411, 14.79], [-3.084, 8.681, 14.776], [-0.678, 1.883, 14.785], [-3.879, 4.148, 14.796], [0.927, 4.145, 14.786], [-2.283, 6.414, 14.8], [0.125, 3.013, 16.792], [-3.083, 5.281, 16.792], [1.728, 5.279, 16.792], [-1.48, 7.548, 16.792], [-5.485, 5.28, 16.792], [-2.278, 3.014, 16.792], [-3.882, 7.547, 16.792], [-0.676, 5.28, 16.792], [-4.687, 6.413, 18.805], [-1.475, 4.147, 18.793], [-3.084, 8.68, 18.808], [0.126, 6.41, 18.793], [-3.88, 4.147, 18.788], [-0.678, 1.882, 18.8], [-2.283, 6.413, 18.785], [0.927, 4.144, 18.8]]}, "structure_relaxed_in_r2scan": {"lattice_angstrom": [[3.205, 4.532, 0.0], [-6.409, 4.532, 0.0], [1.579, 2.27, 33.593]], "species": ["Al", "Al", "Al", "Al", "Co", "Co", "Co", "Co", "Co", "Co", "Al", "Al", "Co", "Co", "Al", "Al", "P", "B", "P", "P", "Co", "P", "P", "B", "B", "B", "P", "B", "P", "B", "P", "B", "P", "B", "P", "B", "P", "B", "P", "B", "P", "B", "P", "B", "P", "B", "P", "B", "P", "B", "P", "B", "P", "B", "P", "B", "P", "B", "P", "B", "P", "B", "P", "B", "P", "B", "P", "B", "P", "B", "P", "B", "P", "B", "P", "P", "B", "B", "B", "P", "P", "Co", "P", "P", "B", "P", "Al", "Al", "Co", "Co", "Al", "Al", "Co", "Co", "Co", "Co", "Co", "Co", "Al", "Al", "Al", "Al", "Al", "Al", "Al", "Al", "Co", "Co", "Co", "Co", "Al", "Al", "Al", "Al", "Co", "Co", "Co", "Co", "Al", "Al", "Al", "Al", "Co", "Co", "Co", "Co"], "cartesian_positions_angstrom": [[-3.055, 5.278, -12.787], [-1.451, 7.542, -12.77], [0.155, 3.0, -12.748], [1.762, 5.272, -12.736], [-2.248, 3.009, -12.812], [-0.64, 5.273, -12.802], [-3.851, 7.544, -12.779], [-5.459, 5.266, -12.771], [-3.835, 4.135, -10.825], [-2.248, 6.441, -10.8], [-1.476, 4.191, -10.797], [0.169, 6.374, -10.758], [0.919, 4.1, -10.728], [-0.693, 1.893, -10.735], [-4.66, 6.345, -10.749], [-3.081, 8.704, -10.633], [0.106, 3.375, -8.836], [-1.614, 2.309, -8.844], [-1.967, 6.96, -8.751], [-3.256, 3.538, -8.776], [-4.09, 7.441, -8.752], [-4.763, 5.749, -7.294], [-1.593, 1.128, -7.273], [0.001, 0.015, -7.278], [0.011, 4.544, -7.212], [-3.228, 4.56, -7.13], [-1.618, 5.595, -7.094], [-1.616, 6.81, -5.578], [-3.209, 3.383, -5.594], [1.603, 2.268, -5.616], [-3.207, 7.959, -5.643], [-1.601, 2.257, -5.628], [0.005, 3.394, -5.614], [-3.205, 4.532, -4.006], [-1.602, 5.665, -4.006], [0.0, 0.0, -4.006], [-4.807, 5.665, -4.006], [0.0, 4.532, -4.006], [-1.602, 1.133, -4.006], [-1.602, 6.798, -2.403], [-3.205, 3.399, -2.403], [1.602, 2.266, -2.403], [-3.205, 7.931, -2.403], [-1.602, 2.266, -2.403], [0.0, 3.399, -2.403], [-3.205, 4.532, -0.801], [-1.602, 5.665, -0.801], [0.0, 0.0, -0.801], [-4.807, 5.665, -0.801], [0.0, 4.532, -0.801], [-1.602, 1.133, -0.801], [-1.602, 6.798, 0.801], [-3.205, 3.399, 0.801], [1.602, 2.266, 0.801], [-3.205, 7.931, 0.801], [-1.602, 2.266, 0.801], [0.0, 3.399, 0.801], [-3.205, 4.532, 2.403], [-1.602, 5.665, 2.403], [0.0, 0.0, 2.403], [-4.807, 5.665, 2.403], [0.0, 4.532, 2.403], [-1.602, 1.133, 2.403], [-1.602, 6.798, 4.006], [-3.205, 3.399, 4.006], [1.602, 2.266, 4.006], [-3.205, 7.931, 4.006], [-1.602, 2.266, 4.006], [0.0, 3.399, 4.006], [-3.221, 4.544, 5.578], [-1.61, 5.648, 5.594], [-0.002, 0.002, 5.615], [-4.812, 5.694, 5.643], [-0.002, 4.522, 5.628], [-1.6, 1.127, 5.614], [-3.226, 3.329, 7.093], [-1.631, 6.825, 7.13], [-1.597, 2.278, 7.212], [1.599, 2.28, 7.279], [0.004, 3.392, 7.273], [-3.167, 8.015, 7.293], [-5.7, 5.174, 8.751], [-1.662, 5.804, 8.775], [-3.578, 4.694, 8.75], [-0.021, 4.574, 8.843], [-1.506, 1.108, 8.836], [-4.698, 6.439, 10.632], [-3.073, 8.612, 10.746], [0.895, 4.159, 10.736], [-0.697, 1.835, 10.728], [-1.449, 4.108, 10.757], [0.111, 6.457, 10.795], [-3.865, 4.175, 10.798], [-2.247, 6.402, 10.823], [-3.875, 7.534, 12.769], [-5.472, 5.28, 12.777], [-2.26, 3.008, 12.8], [-0.664, 5.276, 12.81], [0.142, 3.008, 12.735], [1.739, 5.268, 12.746], [-3.071, 5.278, 12.768], [-1.471, 7.545, 12.784], [-1.464, 4.143, 14.783], [-4.676, 6.41, 14.773], [0.136, 6.406, 14.784], [-3.074, 8.676, 14.769], [-0.666, 1.876, 14.787], [-3.871, 4.144, 14.798], [0.938, 4.14, 14.784], [-2.274, 6.41, 14.802], [0.134, 3.009, 16.796], [-3.074, 5.278, 16.795], [1.736, 5.275, 16.796], [-1.472, 7.542, 16.795], [-5.477, 5.275, 16.795], [-2.271, 3.01, 16.795], [-3.876, 7.544, 16.795], [-0.666, 5.274, 16.795], [-4.679, 6.411, 18.818], [-1.467, 4.144, 18.808], [-3.077, 8.677, 18.822], [0.133, 6.407, 18.808], [-3.874, 4.145, 18.792], [-0.668, 1.878, 18.804], [-2.276, 6.41, 18.789], [0.935, 4.141, 18.808]]}}], "notes_on_the_results": {"notes": ["in cell 1 the two interfaces together are rich in the semiconductor's anions, as the search could choose among a face's endings and add atoms; a real contact with fewer to draw on could have another barrier", "the search could add or remove atoms at the chemical potentials given, as if from a reservoir, and the interface energy includes what that gained; had the two crystals been their only source, with pure elements left over, the same cells would give 2.69 J/m², or less if those elements reacted in turn"]}, "run_times": ["structure search with the learned potential PET-MAD (126 atoms): 520 s on 16 vCPUs (AMD EPYC).", "r²SCAN relaxation in our DFT code (126 atoms): 91 s on 16 vCPUs (AMD EPYC).", "r²SCAN single point in our DFT code (126 atoms): 575 s on 16 vCPUs (AMD EPYC)."]}